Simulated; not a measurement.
{"formula": "Sc8SnS4", "space_group": "I4/m", "property": "optical response and colour of a metal", "method": {"name": "r²SCAN", "program": "dft", "known_error": "In our tests on 21 metals, its reflectance near 633 nm missed the measured one by 4 percentage points in the median, but by 19 to 28 in copper, TiN and AuAl₂, and in an earlier test by 38 in VN."}, "notes": ["The spectrum is that of independent particles, without local fields or spin–orbit coupling. The free electrons' damping isn't calculated, but taken as 0.1 eV. The transitions between bands are smeared by 0.1 eV, and their lifetimes, which would smooth peaks and dips, are left out.", "A reflectance is a flat surface's at normal incidence, and the colour is that of its mirror reflection in daylight. They and ε are means over polarisations. The film is free-standing and has that mean ε, and the sunlight is AM1.5G. The sphere is far smaller than the wavelength, and a value for a range is a mean over photon energy.", "The lowest plasmon is taken as the first energy at which ε₁ rises through zero with an ε₂ under 2, or under 5 if that zero is sharp. The strongest peak of energy loss can lie far higher. Over 8 eV ε₁ often grazes zero, so the plasmon can be many eV wide, and another zero could have counted. Its energy hasn't been tested against measurement."], "structure": {"cell": {"a": 12.139, "c": 3.637}, "sites": [["Sc", "8h", 0.0471, 0.3476, 0], ["Sc", "8h", 0.3334, 0.3712, 0], ["Sn", "2a", 0, 0, 0], ["S", "8h", 0.1553, 0.6893, 0]], "relaxed_in": "r²SCAN", "starting_structure": "a calculated one from the Alexandria database"}, "values": {"unscreened_plasma_energy_of_free_electrons_eV": 1.95, "least_unscreened_plasma_energy_over_polarisations_eV": 1.52, "polarisation_of_plasmon_and_onset": "along c", "lowest_plasmon_eV": 16.84, "interband_onset_eV": null, "reflectance_percent": {"450 nm": 38, "550 nm": 44, "633 nm": 46, "650 nm": 47}, "permittivity_at_633_nm": {"ε1": -0.36, "ε2": 12}, "interband_ε2": {"0.5 eV": 60, "0.75 eV": 54, "1 eV": 35, "1.25 eV": 22, "1.5 eV": 15, "2 eV": 12, "3 eV": 9.5, "5 eV": 5.2}, "plasmonic_quality_−ε1/ε2_at_633_nm": 0.03, "colour_CIELAB": {"L*": 72, "a*": 0, "b*": 6, "C*": 6}, "sunlight_absorbed_by_an_opaque_piece_percent": 48, "daylight_through_a_10_nm_film_percent": 37, "width_of_hyperbolic_range_eV": 0.0, "absorption_of_a_small_sphere_in_water_um2_per_um3": {"400 to 700 nm": 22, "700 to 1350 nm": 7.7}, "mean_interband_ε2_from_800_to_2500_nm": 36}, "ground_state": {"method": "r²SCAN", "program": "dft", "energy_above_hull_meV_per_atom": 105, "magnetic_order": "none"}, "notes_on_the_results": {"notes": ["The free electrons' plasma energy is 1.95 eV (1.5 across c and 2.6 along c). The plasmon is given for light polarised along c, where the crystal conducts best. That polarisation's ε₁ first rises through zero at 0.39 eV, but with an ε₂ of 47 that is too damped to count as a plasmon. The lowest zero that is sharp, or has little loss, is the plasmon at 16.84 eV.", "For light polarised along c, the ε₂ of the transitions between bands is already over 1 at 0.3 eV, the lowest energy that is looked at, so no onset is given. A clear window, in which it stays under 1 just above the plasmon, is looked for only where the plasmon lies under 5 eV.", "At 633 nm, by axis, ε is −1.1 + 12i across c and 1.0 + 12i along c. Depending on the polarisation, it reflects 47% across c and 43% along c, a contrast of 4 points.", "The absorption of a small sphere of it in water has no strong, clear peak between 0.5 and 5 eV, but rises to 83 μm² per μm³ by 5 eV. The sphere's plasmon needs ε₁ near −3.5 and a small ε₂.", "From 3.21 eV to 3.80 eV, ε₁ is negative for one polarisation and positive for another, and that is the widest of several such stretches. But to count as hyperbolic it has to be larger in size than ε₂ in both, and no such range is 0.05 eV wide. Within that stretch it comes nearest at 3.56 eV, where ε is 0.84 + 7.8i across c and −1.0 + 8.1i along c."]}, "run_times": {"this_property": ["r²SCAN single point with independent-particle optics (13 atoms, 324 k-points, 162-point k-mesh for the optics, 181 bands, k·p interpolation between the k-points): 29 s on 16 vCPUs (AMD EPYC)."]}}